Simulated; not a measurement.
{"subject": "A step of wet etching: the Si–O bond of Si(CH₃)₃–OSiH₃, attacked in water by water, helped by NH₄⁺, with 3 further water molecules", "context": "The cluster is a free molecule that stands for one site of a low-k organosilicate, with no lattice to hold it. The etchant is met in ammonium salts. Clusters and etchants are crossed systematically, so this needn't be a workable etch, and one step's rate isn't a film's etch rate.", "cluster_smiles": "C[Si:1](C)(C)[O:2][SiH3]", "etchant_smiles": "[OH2:3].[NH4+]", "numbered_atoms": "1 is the centre, 2 leaves it, and 3 or an atom like it attacks. Protons on N, O, S and halogens are free to move, so the names are of the starting forms.", "total_charge": 1, "method": {"search": "A learned potential (OrbMol-v2), with a correction for the solvent that we fitted to DFT, searched at random for the complexes, intermediates and saddles, with protons passing directly or by way of the other molecules. It kept only paths on which the named etchant breaks the named bond, though a water may bind the centre too, and which leave the cluster's other bonds whole. So an attack by another of the molecules, on another bond or on a capping group may be faster. Most of that search ran on a quicker network that we taught to copy the potential, which then refined the lowest. All structures are closed shells, so no path by way of radicals, or of the solid's own electrons and holes, was searched.", "structures_and_vibrations": "B3LYP-D4 in PySCF, in a C-PCM continuum of water with SMD's radii (but at least 2 Å for metals), then converged the lowest candidates, followed each saddle downhill to both its ends by relaxations in short steps, and gave the vibrations, by differences of its forces. Its basis is def2-SVP on H to F, and def2-TZVP on heavier atoms without the main groups' f functions, with diffuse functions on N, chalcogens and halogens. Every structure, vibration and energy here is from DFT or beyond. ", "energies": "Final energies are single points by PySCF, in the def2-TZVPD basis with density fitting, in SMD's continuum of water at 25 °C, with SMD18's radii for Br and I and at least 2 Å for each metal. Elements past Kr have def2's scalar-relativistic core potentials, and there is no other relativity, no spin–orbit coupling and no counterpoise correction. The second continuum is C-PCM, with 1.2 times the van der Waals radii (1.32 Å for H, and at least 2.4 Å for metals) and no surface tensions. The values in a vacuum are on the same structures. There most ions with two or more negative charges don't bind their last electrons, which only the basis holds in. CCSD(T) is a composite estimate of its basis limit in a vacuum, with ωB97M-V's solvation energy added: Hartree–Fock in quadruple zeta, MP2's correlation extrapolated from triple and quadruple zeta (both by PySCF), and Psi4's DLPNO-CCSD(T) less its local MP2 in triple zeta, with its normal cut-offs, but for a tight one on pairs and looser ones on triples. The bases are jun-cc-pV(n+d)Z for H, B to F and Al to Cl, cc-pwCVnZ for the d block, and aug-cc-pwCVnZ less its highest diffuse shell for the heavier p block, with core potentials from Cu on. The d block's outer cores and the heavier p block's d shells are correlated, and other cores are frozen. On 14 small reactions of ours, the local approximation was 0.014 eV (0.6% of their mean size) from canonical CCSD(T) on average, and at most 0.04 eV (3%), and bound every complex a little too weakly.", "charges_and_bond_orders": "Charges, Wiberg's bond orders (both in intrinsic atomic orbitals) and frontier levels are ωB97M-V's in SMD. Atoms are numbered by their lines in that point's own structure, and angles are in degrees.", "free_energies": "A free energy adds to each method's energy the zero-point and thermal terms of a rigid rotor and harmonic oscillator, with Grimme's free-rotor entropy for soft modes, at 1 mol/L. Each state is the lowest arrangement that was found for it, with no symmetry number or entropy of conformers, so values are for one bond. Changes of conformer and of hydrogen bonds, the moves of protons away from an intermediate's centre or within the reactants' and products' complexes, and a metal's uptake of water are all taken to be fast.", "barriers_and_rates": "The barrier is the largest rise in free energy along the path, from the separate reactants, their complex, or any intermediate that is reached before that rise's top. B3LYP-D4, with estimated thermal terms, judges which minima off the path are so reached. But where such a minimum seemed deep enough to raise the barrier, and its way in lay within about 30 kJ/mol of that top, ωB97M-V at 25 °C settles it for all methods. Every method's barrier is along the path that is lowest by ωB97M-V, which needn't be its own lowest. Rates are Eyring's, with no tunnelling or recrossing. The continuum is that of pure water at 25 °C at every temperature, which is a rough stand-in for a hot or concentrated bath, and its own entropy is counted in the energy. Bringing molecules together costs a gas's entropy here, so a barrier from the separate reactants probably grows too fast with temperature, by roughly 15 kJ/mol in 100 K, and these rates give no reliable activation energy."}, "known_errors": "These calculations missed their check against measurements, in every method. On 31 measured rates of molecules in water, ωB97M-V's barriers are 13 kJ/mol (17%) off on average, which is over a hundredfold in rate. It orders 49 of 53 clearly different pairs of molecules' rates rightly, but its differences are about as far off as the measured ones are large. Against 19 etch rates of Si, Ge and their compounds, each taken as one site's barrier, it's 27 kJ/mol (30%) off, and orders only 16 of 21 clear pairs rightly, so it doesn't predict selectivities. Its 22 activation energies are 30 kJ/mol (51%) too low on average. No molecule tested an oxidation, fluoride's attack on Si, or any bond of Si or Ge but Si–O, and nothing tested HfO₂, ZrO₂, a low-k film or any III–V compound but AlN. For Si–O bonds, ωB97M-V's barriers are 13 kJ/mol (19%) too high on average for four methylsiloxanes with H₃O⁺ and OH⁻, but 30 (30%) too low against six etch rates of silica. Water's own path also runs in such a bath, so a barrier above water's doesn't mean that this etchant slows the step. In our own tests, three new searches in place of the one, with an earlier and less thorough way of following them up, moved 102 barriers by 4 kJ/mol (6%) on average, 13 of them by over 10, and by at most 26. Converging and vibrating the structures again in a triple-zeta basis on every atom moved 21 smaller cases' barriers by 1.2 kJ/mol (1.4%) on average, and by at most 4. The forces leave out the grid's response. Adding it, on a finer grid, moved 34 structures' free energies by 0.3 kJ/mol on average (0.4% of a typical barrier), and by at most 3.", "separate_reactants": {"about": "The zero of every level is the cluster alone at 1 mol/L, and the etchant together with its waters at 1 mol/L, each in the continuum. The etchant's waters are arranged as in a further search, for forms with fewer hydrogen bonds, whose softer vibrations lower the free energy. ", "cluster": {"centre": "Si2", "centre's_charge": 1.59, "centre's_neighbours": [{"atoms": "Si2–O5", "group": "O(Si), which leaves", "length_ang": 1.673, "bond_order": 0.7, "charge": -1.01, "hydrogen_bonds_accepted": 0}, {"atoms": "Si2–C1", "group": "CH₃", "length_ang": 1.865, "bond_order": 0.82, "charge": -0.92, "angle_from_the_leaving_atom": 108}, {"atoms": "Si2–C3", "group": "CH₃", "length_ang": 1.862, "bond_order": 0.84, "charge": -0.91, "angle_from_the_leaving_atom": 107}, {"atoms": "Si2–C4", "group": "CH₃", "length_ang": 1.865, "bond_order": 0.82, "charge": -0.92, "angle_from_the_leaving_atom": 108}], "highest_filled_eV": -10.222, "lowest_empty_eV": 1.002}, "etchant_with_its_waters": {"molecules": "NH₄⁺ + 4 H₂O", "highest_filled_eV": -11.827, "imaginary_modes_counted_as_real_per_cm": ["42i", "26i", "24i"]}}, "mechanism": "direct: no adduct of the new group was found to lie on the path", "lowest_path_found": [{"point": "the reactants' complex", "molecules": "Si₂C₃H₁₂O + NH₄⁺ + 4 H₂O", "free_energy_at_25_C_kJ_per_mol": {"ωB97M-V": 39.3, "PBE0-D3(BJ)": 30.5, "r²SCAN-D4": 30.5, "LC-ωPBE-D3(BJ)": 37.4, "ωB97M-V in C-PCM": 46.0}, "energy_without_thermal_terms_by_ωB97M-V_kJ_per_mol": -47.3, "centre": "Si2", "centre's_charge": 1.58, "centre's_neighbours": [{"atoms": "Si2–O5", "group": "O(Si), which leaves", "length_ang": 1.691, "bond_order": 0.68, "charge": -0.99, "hydrogen_bonds_accepted": 1}, {"atoms": "Si2–C1", "group": "CH₃", "length_ang": 1.86, "bond_order": 0.84, "charge": -0.9, "angle_from_the_leaving_atom": 106}, {"atoms": "Si2–C3", "group": "CH₃", "length_ang": 1.863, "bond_order": 0.84, "charge": -0.91, "angle_from_the_leaving_atom": 108}, {"atoms": "Si2–C4", "group": "CH₃", "length_ang": 1.861, "bond_order": 0.83, "charge": -0.91, "angle_from_the_leaving_atom": 107}]}, {"point": "saddle 1", "what": "Between the two ends of its descents, Si2–O11 forms, Si2–O5 breaks and H27 moves from N8 to O5.", "unstable_mode_per_cm": "93i", "that_mode_mostly_changes": ["Si2–O5", "N8–H27"], "free_energy_at_25_C_kJ_per_mol": {"ωB97M-V": 128.5, "PBE0-D3(BJ)": 125.3, "r²SCAN-D4": 119.7, "LC-ωPBE-D3(BJ)": 131.7, "ωB97M-V in C-PCM": 132.1}, "energy_without_thermal_terms_by_ωB97M-V_kJ_per_mol": 50.7, "centre": "Si2", "centre's_charge": 1.51, "centre's_neighbours": [{"atoms": "Si2–O5", "group": "OH(Si), which leaves", "length_ang": 2.265, "bond_order": 0.21, "charge": -0.9, "hydrogen_bonds_accepted": 0}, {"atoms": "Si2–C1", "group": "CH₃", "length_ang": 1.87, "bond_order": 0.87, "charge": -0.87, "angle_from_the_leaving_atom": 84}, {"atoms": "Si2–C3", "group": "CH₃", "length_ang": 1.868, "bond_order": 0.87, "charge": -0.88, "angle_from_the_leaving_atom": 87}, {"atoms": "Si2–C4", "group": "CH₃", "length_ang": 1.871, "bond_order": 0.86, "charge": -0.89, "angle_from_the_leaving_atom": 86}, {"atoms": "Si2–O11", "group": "OH₂", "length_ang": 1.88, "bond_order": 0.45, "charge": -0.71, "hydrogen_bonds_accepted": 0, "angle_from_the_leaving_atom": 176}], "other_changing_bonds": [{"atoms": "O5–H27", "length_ang": 1.073, "bond_order": 0.58}, {"atoms": "N8–H27", "length_ang": 1.498, "bond_order": 0.27}]}, {"point": "the products' complex", "molecules": "SiC₃H₁₀O + SiH₄O + NH₄⁺ + 3 H₂O", "free_energy_at_25_C_kJ_per_mol": {"ωB97M-V": 49.0, "PBE0-D3(BJ)": 38.3, "r²SCAN-D4": 36.5, "LC-ωPBE-D3(BJ)": 48.5, "ωB97M-V in C-PCM": 50.3}, "energy_without_thermal_terms_by_ωB97M-V_kJ_per_mol": -36.7, "centre": "Si2", "centre's_charge": 1.59, "centre's_neighbours": [{"atoms": "Si2–O5", "group": "OH(Si), which leaves", "length_ang": 3.908, "bond_order": 0, "charge": -0.9, "hydrogen_bonds_accepted": 1}, {"atoms": "Si2–C1", "group": "CH₃", "length_ang": 1.861, "bond_order": 0.85, "charge": -0.91}, {"atoms": "Si2–C3", "group": "CH₃", "length_ang": 1.865, "bond_order": 0.83, "charge": -0.92}, {"atoms": "Si2–C4", "group": "CH₃", "length_ang": 1.864, "bond_order": 0.83, "charge": -0.91}, {"atoms": "Si2–O7", "group": "OH", "length_ang": 1.69, "bond_order": 0.7, "charge": -0.86, "hydrogen_bonds_accepted": 2}]}], "barrier": {"at_25_C_kJ_per_mol": {"ωB97M-V": 128.5, "PBE0-D3(BJ)": 125.3, "r²SCAN-D4": 119.7, "LC-ωPBE-D3(BJ)": 131.7, "ωB97M-V in C-PCM": 132.1}, "range_over_the_methods_kJ_per_mol": 12.4, "that_range_as_percent_of_ωB97M-V's_barrier": 10, "by_ωB97M-V_it_runs": "from the separate reactants to saddle 1", "its_parts_by_ωB97M-V_kJ_per_mol": {"energy_in_a_vacuum": 19.4, "the_continuum": 31.3, "zero_point_energy": 12.5, "thermal_enthalpy": -9.9, "minus_T_times_entropy": 75.2}, "the_same_rise_by_the_structures'_B3LYP-D4_kJ_per_mol": 135.2}, "rates": [{"celsius": 25, "barrier_by_ωB97M-V_kJ_per_mol": 128.5, "log10_of_the_rate_per_second_with_1_mol_per_L_of_etchant": {"ωB97M-V": -9.7, "PBE0-D3(BJ)": -9.1, "r²SCAN-D4": -8.2, "LC-ωPBE-D3(BJ)": -10.3, "ωB97M-V in C-PCM": -10.4}, "log10_of_the_dilute_rate_constant_from_the_separate_reactants_by_ωB97M-V_L_per_mol_s": -9.7}, {"celsius": 80, "barrier_by_ωB97M-V_kJ_per_mol": 141.9, "log10_of_the_rate_per_second_with_1_mol_per_L_of_etchant": {"ωB97M-V": -8.1, "PBE0-D3(BJ)": -7.7, "r²SCAN-D4": -6.8, "LC-ωPBE-D3(BJ)": -8.6, "ωB97M-V in C-PCM": -8.7}}], "net_reaction": {"about": "That bond's reaction with the neutral reagent, between separate molecules in the continuum with no explicit water, each at 1 mol/L but for water, which is pure. Against eight measured equilibria, ωB97M-V's net reactions are 28 kJ/mol (109%) too favourable for the four in which HF replaces a borate's OH, and 6 (47%) off on average for the rest.", "smiles": "C[Si](C)(C)O[SiH3] + O >> C[Si](C)(C)O + O[SiH3]", "free_energy_at_25_C_kJ_per_mol": {"ωB97M-V": 7.7, "PBE0-D3(BJ)": 8.8, "r²SCAN-D4": 7.4, "LC-ωPBE-D3(BJ)": 10.3, "CCSD(T)": 9.7, "ωB97M-V in C-PCM": 8.1}, "energy_without_thermal_terms_by_ωB97M-V_kJ_per_mol": 21.9}, "other_saddles_or_held_points": {"about": "These are the structures' own B3LYP-D4 energies, with no thermal terms, above the reactants' complex. None is on the paths above.", "list": [{"between": ["the reactants' complex", "an adduct"], "is_a_saddle": true, "energy_kJ_per_mol": 121.1, "changing_bonds_ang": ["Si–O 1.95", "Si–O 2.15", "O–H 1.06", "N–H 1.60", "O–H 1.04", "O–H 1.43"]}, {"between": ["the products' complex", "an adduct"], "is_a_saddle": true, "energy_kJ_per_mol": 122.4, "changing_bonds_ang": ["Si–O 2.32", "O–H 1.03", "O–H 1.53"]}]}, "starts_in_the_search": 10939, "series": ["Si–OSiH₃, with OH or CH₃ on the centre, in which what changes is the number of CH₃ groups on the centre", "Si–OSiH₃, with F or CH₃ on the centre, in which what changes is the number of CH₃ groups on the centre", "Si–OSiH₃, with OSiH₃ or CH₃ on the centre, in which what changes is the number of CH₃ groups on the centre", "Si(CH₃)₂R–OSiH₃, in which what changes is the group R on the centre", "Si(CH₃)₃–OSiH₃ with each etchant"], "structures_ang": {"the separate cluster": ["C 0.764 1.252 1.228", "Si 0.421 -0.185 0.090", "C 1.201 -1.754 0.718", "C 0.972 0.202 -1.650", "O -1.230 -0.450 0.065", "Si -2.669 0.259 -0.264", "H 1.847 1.455 1.278", "H 0.409 1.042 2.251", "H 0.264 2.168 0.873", "H 2.298 -1.651 0.758", "H 0.963 -2.605 0.058", "H 0.844 -1.995 1.733", "H 0.472 1.108 -2.032", "H 0.740 -0.631 -2.334", "H 2.061 0.376 -1.682", "H -2.909 1.408 0.646", "H -3.740 -0.747 -0.069", "H -2.708 0.747 -1.667"], "the reactants' complex": ["C -1.619 -1.082 -2.183", "Si 0.161 -0.709 -1.788", "C 1.245 -0.829 -3.299", "C 0.798 -1.787 -0.411", "O 0.203 0.890 -1.241", "Si 1.258 2.161 -1.298", "O -1.837 1.406 0.556", "N 1.485 0.310 2.530", "O -0.153 2.589 2.379", "O -2.512 -1.014 1.686", "O -0.379 -1.641 3.275", "H -2.006 -0.397 -2.955", "H -2.254 -0.988 -1.288", "H -1.715 -2.113 -2.561", "H 1.236 -1.862 -3.685", "H 2.290 -0.566 -3.068", "H 0.891 -0.163 -4.103", "H 0.800 -2.846 -0.719", "H 0.167 -1.692 0.486", "H 1.830 -1.510 -0.138", "H 2.461 1.867 -0.478", "H 1.675 2.423 -2.696", "H 0.560 3.346 -0.750", "H -2.302 -0.154 1.247", "H -2.564 1.895 0.141", "H -1.185 1.237 -0.163", "H 0.831 -0.466 2.803", "H 1.918 0.092 1.627", "H 0.942 1.206 2.456", "H -0.821 2.271 1.726", "H 0.251 3.369 1.969", "H -2.621 -1.643 0.957", "H -0.099 -2.544 3.061", "H 2.220 0.410 3.237", "H -1.158 -1.466 2.687"], "saddle 1": ["C 0.877 -1.822 0.232", "Si -0.172 -0.273 0.216", "C -1.966 -0.315 0.733", "C 0.659 1.401 0.118", "O 0.321 -0.214 2.426", "Si 1.632 0.405 3.219", "O 0.380 2.103 -4.239", "N -1.021 -2.093 3.557", "O 1.414 -0.281 -3.253", "O -1.909 1.492 -2.789", "O -0.601 -0.439 -1.606", "H 0.410 -2.587 0.872", "H 1.874 -1.613 0.646", "H 1.000 -2.249 -0.775", "H -2.124 0.085 1.742", "H -2.345 -1.349 0.704", "H -2.571 0.278 0.027", "H 0.298 2.069 0.914", "H 0.460 1.886 -0.850", "H 1.752 1.305 0.224", "H 1.485 1.870 3.399", "H 1.733 -0.244 4.551", "H 2.877 0.145 2.454", "H 0.876 2.891 -3.963", "H 0.267 2.203 -5.198", "H -0.506 -2.581 4.293", "H -0.229 -0.996 2.915", "H -1.291 -2.794 2.863", "H -1.885 -1.741 3.977", "H 1.140 0.548 -3.711", "H 1.470 -0.957 -3.946", "H -2.160 2.221 -2.201", "H -1.154 1.835 -3.323", "H 0.191 -0.484 -2.235", "H -1.185 0.291 -1.994"], "the products' complex": ["C -2.083 -2.101 0.038", "Si -0.412 -1.964 0.849", "C -0.553 -1.787 2.700", "C 0.709 -3.381 0.391", "O -0.227 0.537 -2.148", "Si -1.794 0.738 -2.646", "O 0.242 -0.532 0.234", "N -0.590 2.050 1.087", "O 2.656 0.338 0.960", "O 1.964 2.913 0.284", "O 1.686 2.503 -2.368", "H -2.629 -2.978 0.423", "H -1.988 -2.216 -1.054", "H -2.693 -1.205 0.240", "H -0.992 -2.693 3.148", "H 0.438 -1.628 3.157", "H -1.194 -0.930 2.966", "H 0.306 -4.334 0.774", "H 1.715 -3.243 0.820", "H 0.810 -3.469 -0.703", "H -2.365 -0.530 -3.164", "H -1.759 1.745 -3.731", "H -2.643 1.224 -1.528", "H 1.178 -0.292 0.491", "H -0.048 0.087 -1.274", "H 0.304 2.545 0.863", "H -0.800 2.133 2.087", "H -1.362 2.455 0.546", "H -0.462 1.048 0.829", "H 3.392 0.035 0.408", "H 2.542 1.295 0.741", "H 1.910 2.876 -0.708", "H 2.456 3.717 0.506", "H 1.300 3.236 -2.871", "H 0.984 1.808 -2.345"]}, "run_times": ["search by a learned potential (OrbMol-v2) plus a model of solvation (35 atoms): 652 s on 32 vCPUs (AMD EPYC).", "convergence of saddles, with the descents to their ends, by B3LYP-D4 in C-PCM water, in PySCF, 3 runs (35 atoms): 985 to 1,231 s each on 8 vCPUs (AMD EPYC, Intel Xeon).", "relaxation of the lowest candidates by B3LYP-D4 in C-PCM water, in PySCF, 2 runs (35 atoms): 528 to 563 s each on 8 vCPUs (AMD EPYC).", "vibrations by B3LYP-D4 in C-PCM water, in PySCF, 3 runs (35 atoms): 849 to 1,251 s each on 32 vCPUs (Intel Xeon).", "def2-TZVPD single points in PySCF, in four functionals in SMD water, and in ωB97M-V also in C-PCM and a vacuum, 5 runs (35 atoms): 626 to 876 s each on 8 vCPUs (AMD EPYC, Intel Xeon).", "search by a learned potential (OrbMol-v2) plus a model of solvation, 3 runs (15 to 18 atoms): 20 to 461 s each on 16 vCPUs (AMD EPYC, Intel Xeon).", "relaxation of the lowest candidates by B3LYP-D4 in C-PCM water, in PySCF, 5 runs (3 to 18 atoms): 17 to 288 s each on 4 vCPUs (AMD EPYC).", "vibrations by B3LYP-D4 in C-PCM water, in PySCF (18 atoms): 165 s on 16 vCPUs (AMD EPYC).", "vibrations by B3LYP-D4 in C-PCM water, in PySCF, 4 runs (3 to 17 atoms): 7 to 412 s each on 4 vCPUs (AMD EPYC).", "search by a learned potential (OrbMol-v2) plus a model of solvation, 2 runs (3 to 6 atoms): 10 to 18 s each on 4 vCPUs (AMD EPYC).", "def2-TZVPD single points in PySCF, in four functionals in SMD water, and in ωB97M-V also in C-PCM and a vacuum, 5 runs (3 to 18 atoms): 18 to 279 s each on 4 vCPUs (AMD EPYC)."]}